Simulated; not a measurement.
{"formula": "LaSc5Al4", "space_group": "P4/mmm", "property": "orbital make-up of the electronic states", "method": {"name": "r²SCAN, with Löwdin's projections of the states", "program": "our DFT code", "known_error": "In our tests on 61 crystals, our DFT code and VASP agreed within 0.05 eV on a centre and 1 point on a share nine times in ten, but another choice of orbitals often changes a share by 10 to 60% of itself, and typically moves a centre by 0.1 eV, or by 0.3 for an early metal's d and 0.7 for a metal's p."}, "notes": ["Our DFT code projects the states on free atoms' orbitals, made orthogonal by Löwdin's method, and our own script averages over energy, so counts and shares are approximate.", "A shell's centre is the mean energy of the middle 80% of its filled states, over all its element's atoms, and its marks are the means around their 10% and 90% points. Its count includes its share of the bonds, so a formally empty shell has one too.", "Energies are from the Fermi level, and states are counted down to −12 eV, or −17 for La 5d, Sc 3d and Al 3p. A shell may have gaps between its marks, so its centre is a mean and needn't be a level. Weight in a distant band can pull a mark far out, and the centre too.", "Densities of states are of both spins, and are converged to about 5%, except beside narrow peaks and in dips. Those at the Fermi level are averaged over about 0.1 eV, so beside a steep edge they take in its tail.", "The rest of the states lies in shells that aren't named, such as most elements' outer s, or in no orbital, as between the atoms. Most metals' empty p shells aren't projected on, so their neighbours' counts and shares take in part of that weight.", "The d shells of La and Sc are wide enough to take in part of the neighbours' states, so their weight in the filled states and at the Fermi level can be too high.", "The f shell of La is empty in the free atom, so its count is mixed in from other states, and its weight in the filled states and at the Fermi level depends much on the projection."], "values": {"filled_shells": {"La 5d": {"electrons_per_atom": 2.6, "centre_eV": -1.08, "lower_mark_eV": -2.3, "upper_mark_eV": -0.3}, "La 4f": {"electrons_per_atom": 0.1, "centre_eV": -0.58, "lower_mark_eV": -1.5, "upper_mark_eV": -0.1}, "Sc 3d": {"electrons_per_atom": 1.9, "centre_eV": -1.65, "lower_mark_eV": -4.6, "upper_mark_eV": -0.3}, "Al 3p": {"electrons_per_atom": 2.4, "centre_eV": -2.64, "lower_mark_eV": -5.7, "upper_mark_eV": -1.0}}, "states_at_the_fermi_level_per_eV_per_atom": 0.5, "mean_states_per_eV_per_atom_in_ranges_from_the_fermi_level": {"−1.5 to 0 eV": 0.68, "−0.3 to 0 eV": 0.49, "0 to 0.3 eV": 0.67, "0 to 1.5 eV": 1.23}, "shares_at_the_fermi_level_percent": {"Sc 3d": 61, "La 5d": 18, "Al 3p": 8, "La 4f": 3, "the rest": 10}, "states_at_the_fermi_level_per_eV_per_atom_of_its_element": {"La 5d": 0.89, "La 4f": 0.15, "Sc 3d": 0.61, "Al 3p": 0.1}}, "structure": {"cell": {"a": 3.373, "c": 18.873}, "sites": [["La", "1a", 0, 0, 0], ["Sc", "1d", 0.5, 0.5, 0.5], ["Sc", "2h", 0.5, 0.5, 0.1402], ["Sc", "2h", 0.5, 0.5, 0.3216], ["Al", "2g", 0, 0, 0.2301], ["Al", "2g", 0, 0, 0.4107]], "relaxed_in": "r²SCAN", "starting_structure": "a calculated one from the Alexandria database"}, "ground_state": {"method": "r²SCAN", "program": "our DFT code", "energy_above_hull_meV_per_atom": 48, "magnetic_order": "none"}, "notes_on_the_results": {"notes": ["Within 1.5 eV of the Fermi level the density of states, per eV and atom and averaged over about 0.1 eV, is highest (1.68) at +1.20 eV. Within 1.5 eV of the Fermi level it is lowest (0.47) at −0.05 eV."]}, "run_times": {"this_property": ["Our DFT code, r²SCAN single point with density of states (10 atoms, 363 k-points, 1,444-point k-mesh for the density of states): 13 s on 16 vCPUs (AMD EPYC)."]}}